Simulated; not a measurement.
{"formula": "Rb3Cu2PdF9", "space_group": "P-3m1", "property": "band gap", "method": {"name": "HSE06, without phonons or spin–orbit coupling", "program": "dft", "known_error": "In our tests on 44 magnetic insulators of 3d metals, HSE06 missed the measured gap, mostly an edge of absorption, by 0.7 eV on average, and was usually too wide."}, "notes": ["The least direct gap is taken within one spin.", "HSE06's band edges were sought on its k-mesh, at points where the ground state's bands lie at or near their edges, and where its own levels pointed to a narrower gap. So a place that symmetry doesn't fix is usually taken from those bands, and is only rough.", "Excitations within a partly filled d shell can absorb light far below this gap.", "Coordinates of k are in the reciprocal axes of the conventional cell.", "The remaining notes are on the crystal's structure and ground state.", "Without a U, r²SCAN can turn an insulating oxide or halide with moments into a metal.", "r²SCAN can give a metal moments that are too large, or that the real one lacks, and can choose the wrong order."], "caution": "Some of these results are doubtful; see the notes after them.", "values": {"band_gap_eV": 2.63, "gap_type": "indirect", "valence_top_at": "near k = (0.2, 0, 0)", "conduction_bottom_at": "near k = (0.4, 0, 0)", "least_direct_gap_eV": 2.8, "least_direct_gap_at": "near k = (0.4, 0, 0)"}, "structure": {"cell": {"a": 5.855, "c": 7.182}, "sites": [["Rb", "1a", 0, 0, 0], ["Rb", "2d", "1/3", "2/3", 0.3337], ["Cu", "2d", "1/3", "2/3", 0.8429], ["Pd", "1b", 0, 0, 0.5], ["F", "3e", 0.5, 0, 0], ["F", "6i", 0.1722, 0.8278, 0.6756]], "relaxed_in": "r²SCAN", "starting_structure": "a calculated one from the Alexandria database"}, "ground_state": {"method": "r²SCAN", "program": "dft", "energy_above_hull_meV_per_atom": 24, "band_gap_eV": 0.0, "magnetic_order": "ferrimagnetic"}, "notes_on_the_results": {"notes": ["At their nearest, the two edges' k-points lie 0.25 Å⁻¹ apart.", "Both edges belong to the spin of the negative moments.", "HSE06's state is the lower of two that were found with the d or f orbitals filled differently, by 76 meV per atom.", "The structure was relaxed as a metal's, since r²SCAN leaves it no gap.", "The remaining notes are on the crystal's structure and ground state.", "The Cu ions lie on a symmetry axis and, by a rough count from the net moment, may have their d level partly filled, and no run started from a Jahn–Teller distortion that alternates from ion to ion. So r²SCAN could have missed a gap that needs such a distortion, or an order of the orbitals or charges.", "The ground state's Fermi level lies about 0.7 eV above a gap of about 0.4 eV, with 2 electrons between them for every 15 atoms."]}, "run_times": {"this_property": ["HSE06 single point with band energies (15 atoms, 100 k-points, bands at 8 k-points, spin-polarised): 6.3 min on 16 vCPUs (Intel Xeon).", "PBEsol+U single point, 6 runs (15 atoms, 18 k-points, spin-polarised): 7 to 17 s each on 4 vCPUs (Intel Xeon), summing to 85 s.", "PBEsol+U search for the lowest filling of the orbitals (15 atoms, 18 k-points, spin-polarised, light settings): 3.0 min on 4 vCPUs (Intel Xeon).", "HSE06 single point with band energies (15 atoms, 100 k-points, bands at 8 k-points, spin-polarised): 3.4 min on 16 vCPUs (Intel Xeon).", "Together these used 2.9 vCPU-hours."]}}